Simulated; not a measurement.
{"formula": "Ba2CeSnO6", "space_group": "Fm-3m", "property": "orbital make-up of the electronic states", "method": {"name": "r²SCAN, with Löwdin's projections of the states", "program": "our DFT code", "known_error": "In our tests on 61 crystals, our DFT code and VASP agreed within 0.05 eV on a centre and 1 point on a share nine times in ten, but another choice of orbitals often changes a share by 10 to 60% of itself, and typically moves a centre by 0.1 eV, or by 0.3 for an early metal's d and 0.7 for a metal's p."}, "notes": ["Our DFT code projects the states on free atoms' orbitals, made orthogonal by Löwdin's method, and our own script averages over energy, so counts and shares are approximate.", "A shell's centre is the mean energy of the middle 80% of its filled states, over all its element's atoms, and its marks are the means around their 10% and 90% points. Its count includes its share of the bonds, so a formally empty shell has one too.", "What a shell has below the lowest energy that is counted, as in the 2s bands of N, O and F, is left out, so its count can be short.", "Energies are from the valence-band top, and states are counted down to −12 eV, or −17 for Ba 5p and Sn 5s. A shell may have gaps between its marks, so its centre is a mean and needn't be a level. Weight in a distant band can pull a mark far out, and the centre too.", "The shares of the highest filled and the lowest empty state are means over any states that are degenerate with them. Those within 0.3 eV can differ, since a flatter band nearby can outweigh that state.", "The rest of the states lies in shells that aren't named, such as most elements' outer s, or in no orbital, as between the atoms. Most metals' empty p shells aren't projected on, so their neighbours' counts and shares take in part of that weight.", "The empty d shell of Ba is projected on for the shares, and not for the counts.", "The d shells of Ba and Ce are wide enough to take in part of the neighbours' states, so their weight in the filled states can be too high.", "These states are calculated without spin–orbit coupling, which would split Ba 5p, Ce 4f and Sn 5p.", "The remaining notes are on the crystal's structure and ground state.", "The gap in r²SCAN is typically 20 to 30% too narrow, by our tests."], "structure": {"cell": {"a": 8.571}, "sites": [["Ba", "8c", 0.25, 0.25, 0.25], ["Ce", "4a", 0, 0, 0], ["Sn", "4b", 0.5, 0.5, 0.5], ["O", "24e", 0.259, 0, 0]], "relaxed_in": "r²SCAN", "starting_structure": "a calculated one from the Alexandria database"}, "values": {"filled_shells": {"Ba 5p": {"electrons_per_atom": 5.9, "centre_eV": -10.83, "lower_mark_eV": -11.0, "upper_mark_eV": -10.6}, "Ce 5d": {"electrons_per_atom": 1.6, "centre_eV": -2.34, "lower_mark_eV": -5.9, "upper_mark_eV": -1.2}, "Ce 4f": {"electrons_per_atom": 0.9, "centre_eV": -1.06, "lower_mark_eV": -2.5, "upper_mark_eV": -0.4}, "Sn 5s": {"electrons_per_atom": 0.7, "centre_eV": -5.6, "lower_mark_eV": -10.5, "upper_mark_eV": -4.7}, "Sn 5p": {"electrons_per_atom": 0.9, "centre_eV": -3.09, "lower_mark_eV": -4.0, "upper_mark_eV": -1.9}, "O 2p": {"electrons_per_atom": 5.0, "centre_eV": -1.43, "lower_mark_eV": -3.5, "upper_mark_eV": -0.3}}, "shares_within_0.3_eV_of_the_valence_band_top_percent": {"O 2p": 92, "Ce 4f": 2, "Ba 5d": 1, "the rest": 5}, "shares_within_0.3_eV_of_the_conduction_band_bottom_percent": {"Ce 4f": 98, "O 2p": 1, "Ba 5d": 1}, "shares_of_the_highest_filled_state_percent": {"O 2p": 99, "the rest": 1}, "shares_of_the_lowest_empty_state_percent": {"Ce 4f": 99, "Ba 5d": 1}}, "ground_state": {"method": "r²SCAN", "program": "our DFT code", "energy_above_hull_meV_per_atom": 0, "magnetic_order": "none"}, "notes_on_the_results": {"notes": ["The highest energy at which Ba 5p holds most of the states is −10.66 eV, and the next band begins 4.55 eV above that."]}, "run_times": {"this_property": ["Our DFT code, r²SCAN single point with density of states, 2 runs (10 atoms, 5×5×5 k-mesh, 11×11×11 k-mesh for the density of states): 5 to 10 s each on 16 vCPUs.", "Of these, the runs added for the analysis of the shells (methods run: r²SCAN) used 2.7 vCPU-minutes.", "Of these, the runs added for the analysis of the band edges (methods run: r²SCAN) used 80 vCPU-seconds.", "A calculation may also rest on runs that weren't added for it."]}}